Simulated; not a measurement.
{"formula": "ZnF2·4H2O", "space_group": "Pca2_1", "property": "refractive index and optical absorption", "method": {"name": "r²SCAN+rVV10 by independent particles, moved to HSE06's gap, without excitons, local fields, phonons or spin–orbit coupling", "program": "dft", "known_error": "In our tests on three crystals of molecules or rare-gas atoms the refractive index was 6 to 9% too high, partly because their relaxed cells are denser than the measured ones."}, "notes": ["The onsets rest on HSE06's gap, which is too narrow in such crystals, and leave out excitons, which lower a real edge and so take back much of that error, or reverse it. In our two tests, that gap lay 0.3 and 0.4 eV above the measured edge of absorption.", "The remaining notes are on the crystal's structure and ground state.", "In a crystal of molecules, the gap in r²SCAN+rVV10 was typically 35 to 45% narrower than by G₀W₀ in our tests."], "values": {"refractive_index_at_long_wavelengths": 1.45, "electronic_permittivity": 2.11, "refractive_index_at_589_nm": 1.46, "refractive_index_at_589_nm_by_polarisation": {"along a": 1.47, "along b": 1.45, "along c": 1.46}, "birefringence_at_long_wavelengths": 0.019, "birefringence_at_589_nm": 0.019, "abbe_number": 95, "onset_of_direct_absorption_at_1_per_μm_eV": 7.87, "onset_above_band_gap_eV": 0.74, "onset_of_direct_absorption_at_10_per_μm_eV": 8.89, "direct_absorption_at_589_nm_per_μm": 0, "efficiency_of_an_ideal_solar_cell_0.5_μm_thick_by_direct_absorption_percent": 0.0}, "measured": ["Measured on ZnF2(H2O)4 (phase not stated): refractive index 1.46 (at 589 nm, least principal value).", "Measured on ZnF2(H2O)4 (phase not stated): refractive index 1.47 (at 589 nm, greatest principal value).", "Measured on ZnF2(H2O)4 (phase not stated): refractive index 1.468 (at 589 nm, middle principal value)."], "structure": {"cell": {"a": 12.634, "b": 5.197, "c": 7.335}, "sites": [["Zn", "4a", 0.1232, 0.1931, 0], ["O", "4a", 0.0297, 0.9511, 0.4932], ["O", "4a", 0.0935, 0.4548, 0.2076], ["O", "4a", 0.1565, 0.926, 0.7981], ["O", "4a", 0.2205, 0.3368, 0.5082], ["H", "4a", 0.0183, 0.481, 0.2424], ["H", "4a", 0.0752, 0.9449, 0.385], ["H", "4a", 0.0766, 0.9542, 0.5998], ["H", "4a", 0.1197, 0.6309, 0.1836], ["H", "4a", 0.138, 0.7442, 0.8221], ["H", "4a", 0.1751, 0.3657, 0.4019], ["H", "4a", 0.1764, 0.371, 0.6157], ["H", "4a", 0.2319, 0.926, 0.7588], ["F", "4a", 0.0997, 0.4509, 0.7964], ["F", "4a", 0.1516, 0.9296, 0.1994]], "relaxed_in": "r²SCAN+rVV10", "starting_structure": "a calculated one from the Materials Project"}, "ground_state": {"method": "r²SCAN+rVV10", "program": "dft", "energy_above_hull_meV_per_atom": 0, "magnetic_order": "none"}, "notes_on_the_results": {"notes": ["Every transition is moved up by 1.74 eV, which makes the least direct gap 7.17 eV, as in HSE06. The band gap in HSE06 is 7.13 eV, and without phonons nothing is absorbed between the two.", "The transition across r²SCAN+rVV10's least direct gap, at Γ, is forbidden or nearly so: its Kane energy 2|p|²/m is under 0.01 eV. The first transition at that point whose mean Kane energy is 1 eV or more lies 1.32 eV higher.", "Direct absorption that is under 1 per μm, but can still matter in a thick piece, begins at the least direct gap of 7.17 eV.", "Some polarisation reaches 1 per μm at 7.58 eV, and at 8.34 eV all of them do, a spread of 0.76 eV. By axis, it is first reached at 8.34 eV along a, 7.58 eV along b and 8.25 eV along c."]}, "run_times": {"this_property": ["HSE06 single point with band energies (60 atoms, 18 k-points, bands at 7 k-points): 50 s on 16 vCPUs (AMD EPYC).", "r²SCAN+rVV10 single point with independent-particle optics (60 atoms, 40 k-points, 20-point k-mesh for the optics, 245 bands, k·p interpolation between the k-points): 35 s on 16 vCPUs (AMD EPYC).", "r²SCAN+rVV10 single point with independent-particle optics (60 atoms, 40 k-points, 1 k-point for the optics, 91 empty bands): 23 s on 16 vCPUs (AMD EPYC).", "Together these used 29 vCPU-minutes."]}}